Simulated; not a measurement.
{"formula": "Mn3OF5", "space_group": "P1", "property": "relaxed structure and formation energy", "method": {"name": "r²SCAN+U (U = 1.7 eV on Mn)", "program": "dft", "known_error": "On oxides and halides with a U in our tests, it missed measured formation enthalpies by 0.03 eV per atom and volumes by 1% on average. Its competing phases and elements may have used any of our builds. Put on one zero, their energies agreed within 0.13 meV per atom in nine of ten, but about one magnetic run in fifty ended in another state."}, "notes": ["A learned potential took the relaxation's first steps, and DFT finished it. No distortion of lower symmetry was looked for, except any that an order of spins or orbitals brings, so the crystal may be unstable against one.", "The hull is built from a list of measured and predicted phases of these elements, in the same method. Most of those were relaxed by a learned potential and then loosely by DFT, which in a few left the potential's cell as it was.", "The energies of the metals with a U, and of O₂, F₂ and Cl₂, each have a shift that is fitted to measured formation enthalpies.", "In our tests on fluorides of Cr and Co, the method favoured the metal's higher valence by about 0.2 eV per metal atom, which bears on the energy above the hull.", "A label such as Mn1 counts that element's sites, in the structure's order.", "The formation energy is relative to Mn's fitted energy, O₂'s fitted energy and F₂'s fitted energy.", "r²SCAN+U can choose the wrong magnetic order, or give one to a crystal that really has none."], "caution": "Some of these results are doubtful; see the notes after them.", "structure": {"cell": {"a": 5.796, "b": 5.808, "c": 7.464, "alpha": 73.66, "beta": 73.03, "gamma": 70.84}, "sites": [["Mn", "1a", 0, 0, 0], ["Mn", "1a", 0.0116, 0.0249, 0.5], ["Mn", "1a", 0.3188, 0.3387, 0.1773], ["Mn", "1a", 0.3616, 0.3549, 0.6707], ["Mn", "1a", 0.6786, 0.655, 0.8226], ["Mn", "1a", 0.7007, 0.6412, 0.3487], ["O", "1a", 0.5952, 0.558, 0.6183], ["O", "1a", 0.9841, 0.3648, 0.3365], ["F", "1a", 0.0517, 0.6637, 0.6743], ["F", "1a", 0.1253, 0.1324, 0.6995], ["F", "1a", 0.2302, 0.2405, 0.9714], ["F", "1a", 0.3113, 0.698, 0.9939], ["F", "1a", 0.4016, 0.945, 0.3344], ["F", "1a", 0.4395, 0.4241, 0.3696], ["F", "1a", 0.65, 0.0307, 0.6857], ["F", "1a", 0.6789, 0.2958, 0.0078], ["F", "1a", 0.7737, 0.741, 0.055], ["F", "1a", 0.9179, 0.9, 0.3019]], "relaxed_in": "r²SCAN+U (U = 1.7 eV on Mn)", "before_relaxation": {"source": "a calculated one from the Materials Project", "space_group": "P1", "cell": {"a": 5.881, "b": 5.886, "c": 7.592, "alpha": 73.49, "beta": 72.9, "gamma": 71.04}, "sites": [["Mn", "1a", 0, 0, 0], ["Mn", "1a", 0.0092, 0.0204, 0.4958], ["Mn", "1a", 0.3202, 0.3356, 0.1753], ["Mn", "1a", 0.3545, 0.3494, 0.6658], ["Mn", "1a", 0.6703, 0.6571, 0.8209], ["Mn", "1a", 0.6959, 0.641, 0.3475], ["O", "1a", 0.5797, 0.5544, 0.6236], ["O", "1a", 0.978, 0.3659, 0.3352], ["F", "1a", 0.0396, 0.6504, 0.666], ["F", "1a", 0.1258, 0.1189, 0.6985], ["F", "1a", 0.2412, 0.2346, 0.9633], ["F", "1a", 0.3105, 0.698, 0.9971], ["F", "1a", 0.3954, 0.9467, 0.3322], ["F", "1a", 0.437, 0.4266, 0.3701], ["F", "1a", 0.6437, 0.027, 0.6728], ["F", "1a", 0.6883, 0.3022, 0.0066], ["F", "1a", 0.7695, 0.7503, 0.0454], ["F", "1a", 0.9105, 0.898, 0.2995]]}}, "values": {"formation_energy_eV_per_atom": -2.724, "energy_above_hull_meV_per_atom": 43, "band_gap_eV": 0.0, "states_at_fermi_level_per_eV_per_atom": 0.19, "unenhanced_sommerfeld_coefficient_mJ_per_K2_per_mol_of_atoms": 0.46, "density_g_per_cm3": 4.12, "volume_Å3_per_atom": 12.34, "magnetic_order": "ferrimagnetic", "kind_of_order_is_decided_in_this_method": false, "net_moment_μB_per_formula_unit": 9.0, "dimensions_of_bonding": 3, "is_polar": true, "nearest_neighbours_Å": {"Mn–O": 1.88, "Mn–F": 2.0}, "neighbours": {"Mn1": "6 F at 2.06 to 2.19 Å [MnF₆ octahedron, angles 73 to 112°]", "Mn2, Mn3, Mn4 and Mn5": "1 O at 1.94 to 1.99 Å and 5 F at 2.00 to 2.22 Å [MnOF₅ octahedron, uneven bonds, angles 74 to 111°]", "Mn6": "2 O at 1.88 and 1.89 Å and 4 F at 2.03 to 2.22 Å [MnO₂F₄ octahedron, uneven bonds, angles 80 to 104°]", "O1 and O2": "3 Mn at 1.88 to 1.99 Å", "F1, F2, F3, F4, F6, F7, F8 and F10": "3 Mn at 2.00 to 2.22 Å", "F5 and F9": "3 Mn at 2.03 to 2.22 Å"}, "shortest_distances_of_other_pairs_Å": {"Mn–Mn": 3.07}, "lowest_mixture_of_other_formulas": [{"formula": "MnF2", "space_group": "P4_2/mnm", "share_of_atoms": 0.833, "formation_energy_eV_per_atom": -2.953, "structure_is_from": "the Materials Project"}, {"formula": "MnO2", "space_group": "P4_2/mnm", "share_of_atoms": 0.167, "formation_energy_eV_per_atom": -1.836, "structure_is_from": "the Materials Project"}], "energy_above_that_mixture_meV_per_atom": 43}, "notes_on_the_results": {"notes": ["The states at the Fermi level are averaged over about 0.1 eV. Its bands overlap so little that this average may be what gives it most of them, so they and the Sommerfeld coefficient are only rough.", "Through its 6 F, Mn1 shares edges with 2 Mn, and corners with 8 Mn (Mn–F–Mn 120 to 133°). Through their 1 O and 5 F, Mn2 to Mn5 each share edges with 2 Mn, and corners with 8 Mn (Mn–O/F–Mn 120 to 138°). Through its 2 O and 4 F, Mn6 shares edges with 2 Mn, and corners with 8 Mn (Mn–O/F–Mn 127 to 138°).", "Another structure of this formula, one from the Materials Project in space group C2/m, lies 22 meV per atom below the crystal. That structure has a formation energy of −2.746 eV per atom and 12.5 Å³ per atom, and is listed with 18 atoms in its primitive cell. On its own mesh of k-points, that structure's gap is 1.2 eV in r²SCAN+U (a full calculation may find another magnetic order, and a gap that differs by about 1 eV).", "The magnetic order is undecided, since the lowest states are too close to rank with confidence.", "Occupations of the d shells' natural orbitals, out of 1 for each spin, with U = 1.7 eV on Mn: Mn1, majority 1.00 × 3, 0.99 × 2 and minority 0.08, 0.06, 0.03, 0.02 × 2; Mn2, majority 1.00 × 2, 0.99 × 2, 0.89 and minority 0.10, 0.07, 0.04, 0.03, 0.02; Mn3, majority 1.00 × 2, 0.99 × 2, 0.79 and minority 0.12, 0.08, 0.05, 0.03 × 2; Mn4, majority 1.00 × 2, 0.99 × 2, 0.82 and minority 0.11, 0.08, 0.04, 0.03 × 2. Other sites are left out.", "The electrons with a U may settle in several states, and this is the lowest that a search found in this cell.", "It has no gap, as the valence and conduction bands overlap, by at least 0.09 eV.", "The crystal comes out as a metal with its U, which suits insulators: a U favours moments, and an order of charges or orbitals that would open a gap can be missed."]}, "run_times": {"relaxation_and_ground_state": ["The learned potential PET-OMat, first guess at the structure, which DFT may not use (18 atoms): 12 s on 4 vCPUs (AMD EPYC).", "r²SCAN+U single point, 59 runs (spin-polarised): from 14 s (18 atoms, 48 k-points) to 5.1 min (36 atoms, 216 k-points) on 16 vCPUs (Intel Xeon), summing to 57 min.", "r²SCAN+U single point, 2 runs (18 atoms, 36 k-points, spin-polarised, light settings): 40 to 41 s each on 4 vCPUs (Intel Xeon).", "r²SCAN+U search for the lowest filling of the orbitals, 2 runs (18 atoms, 12 k-points, spin-polarised, light settings): 43 to 72 s each on 4 vCPUs (Intel Xeon).", "r²SCAN+U relaxation, 8 runs (spin-polarised): from 1.9 min (18 atoms, 168 k-points, 6 steps) to 14 min (36 atoms, 216 k-points, 10 steps) on 16 vCPUs (Intel Xeon), summing to 48 min.", "r²SCAN+U single point with band energies, 4 runs (18 atoms, 432 k-points, spin-polarised): from 1.9 min (bands at 37 k-points) to 4.3 min (bands at 242 k-points) on 16 vCPUs (Intel Xeon), summing to 11 min.", "Together these used 31 vCPU-hours."]}}